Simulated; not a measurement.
{"formula": "Ca5MgS6", "space_group": "C2/m", "property": "effective masses", "method": {"name": "r²SCAN without spin–orbit coupling or phonons, as the bare bands' conductivity masses, averaged over each edge's carriers at 300 K", "program": "The DFT code and BoltzTraP2 26.3.1", "known_error": "In our tests against HSE06 with spin–orbit coupling, r²SCAN's mean masses were 8% off for the electrons of 12 semiconductors and 13% off for the holes of nine, which were mostly too light."}, "notes": ["A carrier's mass is the harmonic mean over directions.", "The distance to the next band is the least at one k-point, among the states within 0.1 eV of the edge.", "Coordinates of k are in the reciprocal axes of the conventional cell.", "The remaining notes are on the crystal's structure and ground state.", "The gap in r²SCAN is typically 20 to 30% too narrow, by our tests."], "values": {"electron_mass_mₑ": 0.44, "electron_masses_by_direction_mₑ": {"at 2° from [10−1]": 0.43, "across that direction": 0.45}, "electron_density_of_states_mass_mₑ": 1.1, "effective_density_of_conduction_states_at_300_K_per_cm3": 2.8e+19, "conduction_bottom_at": "zone-boundary point k = (0.5, 0.5, −0.5)", "distance_to_the_next_conduction_band_eV": 0.63, "hole_mass_mₑ": 0.97, "hole_masses_by_direction_mₑ": {"along [101]": 0.95, "along b": 0.96, "along [10−1]": 0.99}, "hole_density_of_states_mass_mₑ": 1.7, "effective_density_of_valence_states_at_300_K_per_cm3": 5.3e+19, "valence_top_at": "Γ", "distance_to_the_next_valence_band_eV": 0.0}, "structure": {"cell": {"a": 6.885, "b": 11.929, "c": 6.882, "beta": 109.48}, "sites": [["Ca", "2a", 0, 0, 0], ["Ca", "4g", 0, 0.3327, 0], ["Ca", "4h", 0, 0.1664, 0.5], ["Mg", "2d", 0, 0.5, 0.5], ["S", "4i", 0.2592, 0, 0.7421], ["S", "8j", 0.2426, 0.3387, 0.7439]], "relaxed_in": "r²SCAN", "starting_structure": "a calculated one from the Alexandria database"}, "ground_state": {"method": "r²SCAN", "program": "dft", "energy_above_hull_meV_per_atom": 24, "magnetic_order": "none"}, "run_times": {"this_property": ["r²SCAN single point with band energies, 5 runs (12 atoms, 36 k-points): from 11 s (bands at 68 k-points) to 26 s (bands at 320 k-points) on 16 vCPUs (AMD EPYC), summing to 94 s.", "BoltzTraP2, band interpolation and Boltzmann transport (12 atoms, 5 bands, 582 irreducible k-points): 7 s on 4 vCPUs (AMD EPYC).", "Together these used 26 vCPU-minutes."]}}